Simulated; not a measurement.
{"formula": "Fr3AgF4", "space_group": "Immm", "property": "spin–orbit splittings at the band edges", "method": {"name": "r²SCAN with spin–orbit coupling", "program": "dft", "known_error": "In our tests on 11 semiconductors with no atom heavier than tellurium, r²SCAN's split-off energies were typically 5% under the measured ones (in Carrier and Wei, arXiv:cond-mat/0403409), while its gaps are usually too narrow, and its spin splittings have had only one test against measurement (Sakano et al., arXiv:1205.3005)."}, "notes": ["The bands, and so the gap, were made self-consistent with spin–orbit coupling, with no atom moved.", "The crystal has an inversion, which with time reversal keeps every level twofold, so no band's spins are split.", "The remaining notes are on the crystal's structure and ground state.", "Nearly all the compounds of Fr from which the hull is built are copies of like elements' compounds, so a missing competing phase is likelier than usual.", "r²SCAN puts Cu's and Ag's filled d levels too high, so such a compound's gap is typically 1 to 2 eV too narrow, and can close."], "values": {"r²SCAN_gap_without_the_coupling_eV": 2.43, "r²SCAN_gap_with_the_coupling_eV": 2.4, "valence_top_at": "Γ", "conduction_bottom_at": "Γ", "valence_spin_splitting_meV": 0, "valence_spin_splitting_coefficient_α_eV_Å": 0, "conduction_spin_splitting_meV": 0, "conduction_spin_splitting_coefficient_α_eV_Å": 0}, "structure": {"cell": {"a": 4.196, "b": 7.012, "c": 14.072}, "sites": [["Fr", "2a", 0, 0, 0], ["Fr", "4j", 0.5, 0, 0.2861], ["Ag", "2c", 0.5, 0.5, 0], ["F", "8l", 0, 0.2378, 0.3845]], "relaxed_in": "r²SCAN", "starting_structure": "a guess, made by putting other elements into another crystal's structure, with its cell estimated from like compounds, by learned potentials and a fit to DFT's volumes"}, "ground_state": {"method": "r²SCAN", "program": "dft", "energy_above_hull_meV_per_atom": 31, "magnetic_order": "none"}, "notes_on_the_results": {"notes": ["Without the coupling, neither edge is a threefold level that lies clear of the other bands, so no split-off energy is given."]}, "run_times": {"this_property": ["r²SCAN+SOC single point with band energies (8 atoms, 48 k-points, with a search for the band edges over many further k-points): 72 s on 16 vCPUs (Intel Xeon)."]}}